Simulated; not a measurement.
{"formula": "SrZn2Sn2", "space_group": "P2_1/m", "property": "Mössbauer parameters", "of": {"nucleus": "119Sn"}, "method": {"name": "r²SCAN", "program": "dft", "known_error": "In our tests its isomer shifts missed 27 measured ones by 0.12 mm/s on average, and its splittings were typically a quarter off, and too large for tin(II)."}, "notes": ["The parameters are for atoms at rest. The splitting has the sign of eQVzz, for the excited nucleus's tabulated quadrupole moment Q of −132 mb (Stone, IAEA, INDC(NDS)-0833, 2021). A site's number counts its element's sites in the structure's order.", "The isomer shift is against CaSnO₃ or SnO₂, from the density at the nucleus by a straight line that is fitted to measured shifts. How well it ranks similar crystals hasn't been tested.", "Spin–orbit coupling is left out, which can move the gradients at and beside Sn. In our tests it moved some heavy elements' by next to nothing, and Bi's in Bi₂Se₃ by over half."], "values": {"sites": {"Sn1": {"isomer_shift_mm_per_s": 1.78, "quadrupole_splitting_mm_per_s": 0.12, "Vzz_1e21_V_per_m2": -1.48, "asymmetry": 0.33, "Vzz_axis": "towards a neighbouring Zn"}, "Sn2": {"isomer_shift_mm_per_s": 2.25, "quadrupole_splitting_mm_per_s": 1.48, "Vzz_1e21_V_per_m2": -17.9, "asymmetry": 0.1, "Vzz_axis": "along c"}}, "mean_isomer_shift_mm_per_s": 2.02}, "structure": {"cell": {"a": 4.684, "b": 4.595, "c": 11.296, "beta": 90.91}, "sites": [["Sr", "2e", 0.2346, 0.25, 0.2456], ["Zn", "2e", 0.2487, 0.25, 0.6377], ["Zn", "2e", 0.7874, 0.25, 0.9987], ["Sn", "2e", 0.2872, 0.25, 0.8698], ["Sn", "2e", 0.7458, 0.25, 0.5016]], "relaxed_in": "r²SCAN", "starting_structure": "a calculated one from the Materials Project"}, "ground_state": {"method": "r²SCAN", "program": "dft", "energy_above_hull_meV_per_atom": 0, "magnetic_order": "none"}, "notes_on_the_results": {"notes": ["At Sn1, a coarser mesh of k-points changes the quadrupole splitting by 0.01 mm/s.", "By Löwdin's projections, Sn1's valence shell holds 1.52 s and 3.71 p electrons, of which the p orbital along the axis of Vzz holds 1.24 electrons, and the two across it 1.23 each on average; Sn2's valence shell holds 1.59 s and 3.13 p electrons, of which the p orbital along the axis of Vzz holds 1.25 electrons, and the two across it 0.94 each on average. These counts move charge from anions to cations, so they compare only between sites with like neighbours, and to about 0.03 electron. They can explain a change of tens of percent in a gradient, but no smaller one. In a few test crystals an s electron was worth about +3.6 mm/s of shift, and a p electron −0.4."]}, "run_times": {"this_property": ["r²SCAN single point with electric field gradients, 2 runs (10 atoms): 17 s (756 k-points) and 28 s (1,620 k-points) on 16 vCPUs (AMD EPYC).", "r²SCAN single point (10 atoms, 384 k-points): 10 s on 16 vCPUs (AMD EPYC).", "Together these used 15 vCPU-minutes."]}}